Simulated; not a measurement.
{"formula": "ZrSi2", "space_group": "Cmcm", "property": "surface energy and work function", "of": {"face": "(0 1 0)", "termination": "Si, with Zr at 0.81 Å beneath it as cut"}, "method": {"name": "r²SCAN on a slab", "program": "dft", "known_error": "In our r²SCAN tests, work functions were 0.2 eV too low on average and up to 0.7 (37 faces of 16 crystals), and five elements' mean surface energies within 21% of measurement; compounds' are untested."}, "notes": ["The surface stress is rough: in our test on one face of a metal, it went from 0.8 to 1.9 N/m with the mesh and the thickness.", "The cut breaks 29.6 Zr–Si (2.98 Å) and 14.8 Si–Si (2.39 Å) bonds per nm², for the two new faces together.", "The slab is bare and stoichiometric. A learned potential (PET-OMat) chose its cut and starting positions, from which r²SCAN relaxed it. A reconstruction may have been missed, and no other thickness was tried."], "structure": {"cell": {"a": 3.684, "b": 14.891, "c": 3.666}, "sites": [["Zr", "4c", 0, 0.106, 0.25], ["Si", "4c", 0, 0.4484, 0.25], ["Si", "4c", 0, 0.7498, 0.25]], "relaxed_in": "r²SCAN", "starting_structure": "a measured one from the Crystallography Open Database", "slab": {"atoms": 12, "thickness_A": 14.9, "surface_cell": {"a": 3.67, "b": 3.68, "gamma": 90.0}}}, "values": {"surface_energy_J_per_m2": 1.84, "work_function_eV": 4.21, "tensile_surface_stress_averaged_over_directions_N_per_m": 0.2, "outer_atoms_move_out_from_slab_middle_A": {"Si": -0.28}}, "measured": ["Measured on ZrSi2 (Cmcm): work function 3.95 eV.", "Measured on ZrSi2 (Cmcm): work function 3.9 eV (approximate mid-value of reported values).", "Measured on ZrSi2 (Cmcm): work function 3.8 eV (298 K)."], "ground_state": {"method": "r²SCAN", "program": "dft", "energy_above_hull_meV_per_atom": 0, "magnetic_order": "none"}, "run_times": {"this_property": ["The learned potential PET-OMat, screening and relaxations of candidate slabs, 3 runs (at most 112 atoms): from 27 s (1 face) to 2.1 min (14 faces) on 16 vCPUs, summing to 3.2 min.", "r²SCAN relaxation in a fixed cell, 4 runs (cell with vacuum): from 10 s (12 atoms, 100 k-points, 3 steps) to 2.8 min (30 atoms, 50 k-points, 5 steps) on 16 vCPUs (AMD EPYC), summing to 7.9 min.", "r²SCAN single point, 8 runs: from 6 s (6 atoms, 2,025 k-points) to 93 s (48 atoms, 60 k-points, cell with vacuum) on 16 vCPUs, summing to 3.5 min.", "Together these used 3.9 vCPU-hours.", "These runs were for 4 cuts of its faces together."]}}